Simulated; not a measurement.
{"formula": "Na3SbS4", "space_group": "P-42_1c", "property": "the optical frequencies, with the atoms that move in each", "method": {"name": "lattice dynamics at Γ, starting from the crystal as relaxed in SCAN", "program": "VASP 6.6.1", "run_in": "SCAN", "as_run": ["VASP calculated the vibrations at Γ from displacements in SCAN, for the relaxed crystal."], "in_general": "The harmonic frequencies at the zone centre of the primitive cell are calculated in the ground state's own method and magnetic order, for a metal or an insulator. They leave out the longitudinal shift, anharmonicity and the rest of the zone, so they can't show that a crystal is stable. Against 15 or more crystals' measurements, r²SCAN's and HSE06's highest frequency was typically 2 or 3% off, more if soft. Our DFT code gives the force constants, or VASP the forces on displaced atoms, from which our own scripts take them. The scripts impose the crystal's symmetry and the acoustic sum rule, and find the modes."}, "notes": ["VASP calculated the vibrations at Γ from displacements in SCAN, for the relaxed crystal."], "structure": {"cell": {"a": 7.089, "c": 7.303}, "sites": [["Na", "2a", 0, 0, 0], ["Na", "4d", 0, 0.5, 0.0766], ["Sb", "2b", 0, 0, 0.5], ["S", "8e", 0.1717, 0.2119, 0.3184]], "relaxed_in": "SCAN", "starting_structure": "a measured one from the Crystallography Open Database"}, "values": {"lowest_optical_vibration_at_Γ_in_cm⁻¹": 26, "highest_vibration_at_Γ_without_the_longitudinal_shift_in_cm⁻¹": 387}, "notes_on_the_results": {"notes": ["Optical vibrations at Γ in cm⁻¹, each with the element that has the largest share of its kinetic energy: 26 (×2, 56% Na), 58 (×2, 84% Na), 74 (90% Na), 76 (83% Na), 78 (×2, 47% Sb), 79 (58% Sb), 94 (×2, 57% S), 113 (×2, 78% S), 121 (92% S), 122 (52% S), 130 (×2, 82% Na), 135 (88% Na), 138 (89% Na), 142 (61% Na), 143 (×2, 90% Na), 145 (62% S), 154 (99% S), 158 (76% S), 159 (×2, 45% Na), 178 (83% S), 181 (×2, 85% Na), 182 (85% S), 191 (77% S), 199 (94% S), 200 (×2, 55% S), 214 (×2, 70% S), 359 (100% S), 361 (100% S), 374 (78% S), 376 (×2, 78% S), 386 (73% S), 387 (×2, 72% S). In a polar crystal these are the transverse frequencies.", "Each element's frequency in cm⁻¹, if one of its atoms moved in every primitive cell, all in step, with the other atoms held, as a root mean square over sites and directions: Na 133, Sb 207 and S 232. The root mean square of all the frequencies at Γ, with the three acoustic ones as zero, is 197 cm⁻¹."]}, "run_times": {"this_calculation": ["VASP, SCAN forces in one displaced cell for Γ phonons, 18 runs (16 atoms, 48 k-points): 2.7 to 5.7 min each on 16 vCPUs, summing to 78 min."]}}